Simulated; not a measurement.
{"formula": "TiV", "space_group": "Pm", "property": "magnetic ground state among collinear orders", "method": {"name": "r²SCAN", "program": "dft", "known_error": "On metals of V to Ni other than oxides and halides in our tests, it told rightly whether a magnet has a net moment or is an antiferromagnet in 82 of 96, made strong magnets' net moments 14% too large on average, and gave moments to 13 of 22 that have no magnetic order. Its competing phases and elements may have used any of our builds. Put on one zero, their energies agreed within 0.13 meV per atom in nine of ten, but about one magnetic run in fifty ended in another state."}, "notes": ["The moments are spins alone, and a site's is that within a sphere whose radius is about 0.4 of its atom's shortest bond.", "A label such as Ti1 counts that element's sites, in the structure's order.", "Plain r²SCAN's moments in the antiferromagnetic metals that we tested were about right where the measured ones are large, but 1 to 2 μB too high where those are about 2 μB or less. Plain r²SCAN also gives moments, small or large, to many metals that have no magnetic order.", "r²SCAN's large moments on V made several metals' volumes over 5% too large in our tests."], "caution": "Some of these results are doubtful; see the notes after them.", "values": {"magnetic_order": "antiferromagnetic", "kind_of_order_is_decided_in_this_method": true, "net_moment_μB_per_formula_unit": 0.0, "site_moments_μB": {"Ti1": [0.1, -0.1], "Ti2": [0.56, -0.56], "Ti3": [0.38, -0.38], "Ti4": [0.43, -0.43], "Ti5": [0.79, -0.79], "V1": [1.71, -1.71], "V2": [1.88, -1.88], "V3": [1.32, -1.32], "V4": [2.01, -2.01], "V5": [1.75, -1.75]}, "list_of_orders": [{"order": "the ground state's order (spins opposed in none of the Ti5–V5 pairs at 2.57 Å, all of the Ti2–V1 pairs at 2.63 Å, all of the V3–V4 pairs at 2.67 Å and all of the Ti3–V4 pairs at 2.71 Å)", "energy_meV_per_magnetic_atom": -22}, {"order": "spins opposed in none of the Ti5–V5 pairs at 2.57 Å, none of the Ti2–V1 pairs at 2.63 Å, none of the Ti1–V2 pairs at 2.65 Å, all of the V3–V4 pairs at 2.67 Å, none of the Ti1–V4 pairs at 2.68 Å and all of the Ti3–V4 pairs at 2.71 Å", "energy_meV_per_magnetic_atom": -18.1}, {"order": "spins opposed in none of the Ti5–V5 pairs at 2.57 Å, none of the Ti2–V1 pairs at 2.63 Å, none of the Ti1–V2 pairs at 2.65 Å, none of the V3–V4 pairs at 2.67 Å and all of the Ti1–V4 pairs at 2.68 Å", "energy_meV_per_magnetic_atom": -16.3}, {"order": "spins opposed in none of the Ti5–V5 pairs at 2.57 Å, none of the Ti2–V1 pairs at 2.63 Å, all of the Ti1–V2 pairs at 2.65 Å, none of the V3–V4 pairs at 2.67 Å and all of the Ti1–V4 pairs at 2.68 Å (0.4 to 0.8 μB on only 4/5 of the Ti)", "energy_meV_per_magnetic_atom": 0}, {"order": "spins opposed in all of the Ti5–V5 pairs at 2.57 Å, none of the Ti2–V1 pairs at 2.63 Å, none of the Ti1–V2 pairs at 2.65 Å, all of the V3–V4 pairs at 2.67 Å, none of the Ti1–V4 pairs at 2.68 Å and all of the Ti3–V4 pairs at 2.71 Å", "energy_meV_per_magnetic_atom": 36}]}, "structure": {"cell": {"a": 5.261, "b": 4.494, "c": 6.879, "beta": 101.66}, "sites": [["Ti", "1a", 0, 0, 0], ["Ti", "1a", 0.1856, 0, 0.42], ["Ti", "1a", 0.5732, 0, 0.1915], ["Ti", "1b", 0.6761, 0.5, 0.9022], ["Ti", "1b", 0.8663, 0.5, 0.3294], ["V", "1a", 0.3814, 0, 0.8015], ["V", "1a", 0.7805, 0, 0.6094], ["V", "1b", 0.0875, 0.5, 0.7145], ["V", "1b", 0.2769, 0.5, 0.1085], ["V", "1b", 0.4684, 0.5, 0.5137]], "relaxed_in": "r²SCAN", "starting_structure": "a calculated one from the Open Quantum Materials Database"}, "ground_state": {"method": "r²SCAN", "program": "dft", "energy_above_hull_meV_per_atom": 34}, "notes_on_the_results": {"notes": ["By their coarse meshes of k-points, the list's energies can be several meV off.", "Spins are opposed in all of the V3–V5 pairs at 2.65 Å and in all of the V3–V4 pairs at 2.69 Å.", "This is the lowest state found from 59 collinear starts. The list's distances and energies, per V, are from rougher runs with fewer k-points, on the structure relaxed from parallel spins. With the two compared states relaxed and with the full k-points, this state lies 38 meV per V below the state that parallel spins led to. Some spins of a parallel start turned over by themselves, so there is no relaxed parallel state to compare with. The list leaves out further states, from +21 up.", "By our own fit to the orders' energies, the couplings compete. So a non-collinear order, which this search leaves out, may be lower."]}}